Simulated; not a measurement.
{"material": "amorphous SiO₂/largely crystalline HfO₂ with an oxide layer of 75% Sc and 25% Zr", "family": "dipole layers between amorphous silica and largely crystalline hafnia", "design": {"dopant": "Sc", "codopant": "Zr", "share": 25}, "added_cations_1e14_per_cm2": {"Sc": 5.44, "Zr": 1.81}, "method": "Learned potentials made this structure. NEP89 quenched the two films, and PET-MAD relaxed them, and then, with every mass set to 25 u, melted the middle of the stack at 5000 K, held it at 3200 K for 4.5 ps, cooled it to 1400 K in 9 ps and then to 100 K, and relaxed it. r²SCAN at 500 eV (PAW, Γ point, dipole correction) then relaxed it for up to 12 steps, towards 0.12 eV/Å. Atoms tagged 0 stayed where the potentials put them, and those tagged 2 moved as one body. The undoped stacks' and crystalline oxides' values were calculated beforehand in the DFT code, with the same PAW files. A threshold shift is the vacuum step of a blank, which is the same stack with a layer of HfO₂, less this stack's.", "check_against_measurements": "This method missed its check: for six elements, differences between mean shifts were 0.32 V off, where 0.25 was allowed and predicting no change gives 0.44. That supports a large change's direction, and not its size. The other quantities are unchecked. Measured with Sc alone, in other stacks: −0.05 V for a whole film of its oxide, with fixed charge taken out (Adachi et al., ECS Transactions 11(4), 157, 2007). No measured shift was compared for Zr.", "limits": "There is no silicon channel, gate metal or fixed charge, and the layer was put at the interface by hand. The potentials have no explicit long-range electrostatics. PET-MAD's energies favour large dipoles more than r²SCAN's do, so it probably exaggerates differences between layers. The slab's free faces can set its gap. The melt's height is fixed by an assumed volume for each oxide, which the added thickness mostly repeats.", "note": "This is one small glass. Its step scatters from glass to glass by 0.6 to 1.2 V, depending on the layer, so only the mean of many is a prediction. A state's shares are as the DFT code divides it among the atoms, and another division would give other shares.", "zero_of_the_shifts": "The blank only adds HfO₂ to HfO₂, which should shift nothing, yet its vacuum step lies 0.26 ± 0.05 V from that of the stack with no layer, for an unknown cause. So the zero of these shifts is unsure by about that much, and those from the blank were mostly more negative than the measured ones. This layer's mean shift is negative from the blank and positive from the stack with no layer, so the calculation doesn't show which way it moves a threshold.", "threshold_shift_of_all_cells_V": {"mean": -0.124, "standard_error": 0.065, "cells": 127, "mean_from_the_stack_with_no_layer": 0.14}, "r2SCAN": {"vacuum_step_hafnia_less_silica_eV": -2.655, "slab_gap_eV": 3.773, "highest_filled_state_shares": {"Si": 0.04, "O": 0.95, "Hf": 0.0, "Zr": 0.0, "Sc": 0.01}, "lowest_empty_state_shares": {"Si": 0.0, "O": 0.39, "Hf": 0.6, "Zr": 0.0, "Sc": 0.0}, "threshold_shift_V": 0.723, "largest_force_left_eV_per_angstrom": 0.214, "dopants": {"Sc": {"effective_coordination_number": 4.85, "oxygen_bond_angstrom": 2.068, "share_of_its_oxygens_on_Si": 0.36, "share_of_its_oxygens_on_Hf": 0.64}, "Zr": {"effective_coordination_number": 4.25, "oxygen_bond_angstrom": 2.029, "share_of_its_oxygens_on_Si": 0.44, "share_of_its_oxygens_on_Hf": 0.56}}, "Si_O_Si_bridges": 40, "oxygens_on_one_Si": 16, "O_O_bonds": 0}, "structure_from_the_learned_potentials": {"cell_angstrom": [10.5, 10.5, 29.0], "elements": "Si O O O O Si Si O O O Si O Si O O Si Si O Si Si O O O O O O O Si O O Si O O O O O O O Si O Si Si O O Si O Si O O O O Si O O O O Si O O O Si O O Si O O Si O O Si Si Si O Hf Hf O O O O O O O O Hf O Hf O O O O O Hf O Hf O Hf O O O O O Hf Hf O O Hf Hf O O O O O Hf Hf O O O O Hf Hf O O O O Hf Hf O O O O Hf Hf O O Hf Hf O Hf Hf O O O Hf O O Zr Sc O O Sc O O O O O O Sc O O Sc O Zr Sc O Sc", "tags": "000001011011011100101010101100101100001101100101011011011110000110100100221222121111112221212121122121112212111222111122122112111222222112212211111111111111111111111", "positions_angstrom": [[2.89, 8.423, 5.888], [7.888, 6.806, 6.236], [8.286, 2.009, 7.214], [9.665, 8.575, 5.74], [4.387, 8.602, 5.313], [8.817, 3.566, 14.379], [6.776, 9.222, 8.77], [4.206, 3.29, 9.951], [8.788, 10.233, 14.531], [8.072, 8.752, 7.906], [3.107, 2.104, 14.869], [9.238, 5.825, 11.044], [1.938, 3.24, 6.955], [6.967, 10.171, 10.01], [9.321, 4.398, 15.72], [8.372, 5.087, 9.869], [1.843, 8.073, 8.429], [3.144, 2.26, 6.475], [5.432, 6.502, 9.992], [1.388, 6.0, 6.43], [6.301, 2.051, 10.601], [4.971, 0.527, 5.723], [2.462, 2.636, 13.53], [1.742, 9.541, 5.531], [8.891, 3.513, 9.86], [8.966, 5.626, 8.424], [6.773, 5.517, 10.238], [0.099, 4.738, 16.616], [0.643, 9.047, 7.888], [0.4, 2.81, 6.651], [9.797, 2.134, 10.104], [2.182, 4.626, 6.192], [3.389, 9.582, 12.072], [0.554, 2.422, 11.011], [7.006, 9.18, 5.478], [5.868, 2.868, 6.167], [1.496, 6.551, 7.961], [10.315, 5.756, 6.132], [3.082, 8.066, 11.394], [6.132, 7.813, 9.382], [8.16, 8.385, 6.311], [7.23, 0.844, 11.109], [7.563, 2.621, 14.709], [10.125, 0.452, 6.26], [8.85, 5.644, 6.801], [2.292, 4.823, 10.842], [0.329, 9.528, 6.35], [2.297, 8.213, 9.973], [4.987, 1.571, 8.226], [8.8, 1.156, 10.954], [4.216, 5.676, 9.188], [9.874, 1.693, 7.232], [3.82, 0.622, 14.471], [6.816, 0.526, 12.633], [2.157, 7.042, 5.453], [4.528, 7.196, 11.299], [2.963, 9.915, 13.626], [9.585, 7.234, 13.34], [4.162, 3.07, 15.593], [5.635, 9.435, 7.643], [4.702, 1.822, 6.634], [6.578, 3.609, 8.529], [3.113, 8.473, 7.505], [9.525, 5.774, 12.632], [10.045, 2.575, 13.907], [1.97, 3.516, 8.54], [3.101, 4.408, 9.553], [10.328, 1.296, 8.717], [8.047, 4.34, 6.337], [5.523, 2.638, 9.341], [7.188, 3.207, 7.059], [5.518, 9.542, 6.029], [3.516, 2.018, 21.86], [0.016, 0.548, 23.253], [1.743, 7.463, 17.917], [7.012, 2.017, 21.864], [5.261, 4.505, 23.63], [5.267, 6.946, 23.68], [5.489, 0.564, 19.366], [5.268, 9.754, 23.626], [3.557, 5.728, 14.282], [3.621, 8.719, 14.532], [8.78, 5.847, 19.66], [3.699, 9.9, 19.532], [1.848, 1.724, 15.971], [0.005, 4.887, 19.627], [0.013, 4.546, 21.672], [0.01, 7.269, 21.867], [0.021, 9.797, 21.668], [8.731, 8.597, 20.034], [1.769, 9.752, 23.624], [5.35, 7.146, 18.177], [3.513, 4.546, 21.674], [3.495, 4.797, 19.575], [0.014, 2.02, 21.866], [7.0, 4.62, 19.495], [1.826, 8.986, 19.871], [3.514, 7.267, 21.87], [8.762, 4.505, 23.628], [8.518, 0.476, 19.179], [7.018, 7.265, 21.861], [1.852, 2.279, 18.043], [6.991, 0.717, 14.608], [5.257, 5.853, 19.773], [1.768, 1.693, 23.676], [3.517, 0.547, 23.251], [8.152, 8.147, 14.434], [8.76, 6.95, 23.687], [6.949, 5.925, 17.937], [6.27, 9.229, 14.799], [8.902, 3.327, 19.99], [3.52, 9.792, 21.669], [7.014, 5.799, 23.257], [8.762, 3.135, 22.155], [5.223, 3.355, 19.953], [3.709, 8.76, 17.833], [1.682, 6.044, 19.62], [9.565, 1.379, 16.523], [7.013, 0.55, 23.255], [8.764, 8.385, 22.152], [0.456, 1.134, 18.902], [1.762, 4.502, 23.628], [8.768, 9.758, 23.62], [5.219, 8.54, 20.014], [8.934, 2.143, 18.229], [1.764, 8.383, 22.152], [0.001, 8.577, 18.034], [1.726, 7.329, 16.018], [1.52, 4.657, 15.897], [5.262, 1.698, 23.682], [5.263, 3.137, 22.155], [5.267, 8.383, 22.153], [1.758, 6.944, 23.682], [7.015, 9.795, 21.672], [0.009, 5.798, 23.258], [6.977, 9.749, 19.572], [1.781, 3.402, 19.94], [1.765, 3.135, 22.152], [3.511, 5.797, 23.26], [3.497, 6.107, 17.908], [8.762, 1.698, 23.682], [7.015, 4.543, 21.673], [10.373, 9.825, 19.539], [5.813, 0.798, 16.42], [8.605, 7.44, 16.097], [4.978, 7.171, 14.145], [4.778, 9.607, 16.082], [6.836, 8.599, 17.965], [7.106, 3.022, 18.085], [3.526, 4.935, 16.129], [6.804, 6.936, 13.585], [1.415, 10.221, 13.946], [3.262, 0.962, 18.36], [0.489, 5.176, 13.073], [5.133, 7.058, 16.104], [3.505, 3.562, 17.948], [1.465, 3.635, 12.169], [0.065, 3.591, 17.862], [2.174, 7.426, 12.534], [5.2, 2.116, 18.053], [10.478, 6.003, 17.643], [0.024, 0.919, 14.851], [8.632, 7.267, 18.026], [8.478, 4.671, 13.257], [1.639, 6.548, 14.153]]}, "structure_after_r2SCAN": {"cell_angstrom": [10.5, 10.5, 29.0], "elements": "Si O O O O Si Si O O O Si O Si O O Si Si O Si Si O O O O O O O Si O O Si O O O O O O O Si O Si Si O O Si O Si O O O O Si O O O O Si O O O Si O O Si O O Si O O Si Si Si O Hf Hf O O O O O O O O Hf O Hf O O O O O Hf O Hf O Hf O O O O O Hf Hf O O Hf Hf O O O O O Hf Hf O O O O Hf Hf O O O O Hf Hf O O O O Hf Hf O O Hf Hf O Hf Hf O O O Hf O O Zr Sc O O Sc O O O O O O Sc O O Sc O Zr Sc O Sc", "tags": "000001011011011100101010101100101100001101100101011011011110000110100100221222121111112221212121122121112212111222111122122112111222222112212211111111111111111111111", "positions_angstrom": [[2.89, 8.423, 5.888], [7.888, 6.806, 6.236], [8.286, 2.009, 7.214], [9.665, 8.575, 5.74], [4.387, 8.602, 5.313], [8.956, 3.253, 14.241], [6.776, 9.222, 8.77], [4.22, 3.27, 9.958], [9.052, 9.893, 14.159], [8.072, 8.752, 7.906], [3.224, 1.688, 14.621], [9.315, 5.714, 11.005], [1.938, 3.24, 6.955], [6.987, 10.167, 9.996], [9.56, 3.981, 15.598], [8.405, 5.032, 9.839], [1.843, 8.073, 8.429], [3.144, 2.26, 6.475], [5.493, 6.432, 9.92], [1.388, 6.0, 6.43], [6.312, 2.032, 10.614], [4.971, 0.527, 5.723], [2.311, 1.89, 13.326], [1.742, 9.541, 5.531], [8.885, 3.456, 9.808], [8.966, 5.626, 8.424], [6.823, 5.478, 10.21], [0.443, 4.183, 16.363], [0.643, 9.047, 7.888], [0.4, 2.81, 6.651], [9.797, 2.109, 10.084], [2.182, 4.626, 6.192], [3.596, 9.395, 11.956], [0.591, 2.404, 10.932], [7.006, 9.18, 5.478], [5.868, 2.868, 6.167], [1.496, 6.551, 7.961], [10.315, 5.756, 6.132], [3.18, 7.918, 11.307], [6.134, 7.799, 9.378], [8.16, 8.385, 6.311], [7.25, 0.819, 11.098], [7.671, 2.376, 14.609], [10.125, 0.452, 6.26], [8.85, 5.644, 6.801], [2.361, 4.8, 10.818], [0.329, 9.528, 6.35], [2.349, 8.147, 9.947], [4.987, 1.571, 8.226], [8.819, 1.151, 10.974], [4.262, 5.635, 9.104], [9.874, 1.693, 7.232], [4.002, 0.217, 14.377], [6.846, 0.394, 12.595], [2.157, 7.042, 5.453], [4.603, 7.003, 11.28], [3.179, 9.502, 13.524], [9.926, 6.913, 13.29], [4.278, 2.788, 15.053], [5.635, 9.435, 7.643], [4.702, 1.822, 6.634], [6.578, 3.609, 8.529], [3.113, 8.473, 7.505], [9.705, 5.486, 12.544], [10.114, 2.25, 13.681], [1.97, 3.516, 8.54], [3.134, 4.396, 9.506], [10.328, 1.296, 8.717], [8.047, 4.34, 6.337], [5.54, 2.619, 9.342], [7.188, 3.207, 7.059], [5.518, 9.542, 6.029], [3.916, 1.366, 21.58], [0.416, -0.104, 22.973], [2.097, 6.85, 17.726], [7.412, 1.366, 21.585], [5.661, 3.853, 23.35], [5.667, 6.294, 23.401], [5.871, -0.079, 19.146], [5.668, 9.103, 23.346], [3.677, 5.394, 13.828], [3.972, 8.319, 14.348], [9.164, 5.229, 19.414], [4.123, 9.241, 19.241], [2.07, 1.317, 15.804], [0.382, 4.259, 19.367], [0.413, 3.894, 21.393], [0.41, 6.617, 21.588], [0.421, 9.145, 21.389], [9.119, 7.965, 19.763], [2.168, 9.1, 23.344], [5.742, 6.479, 17.741], [3.913, 3.894, 21.394], [3.878, 4.193, 19.287], [0.414, 1.368, 21.587], [7.416, 4.044, 19.206], [2.23, 8.338, 19.551], [3.914, 6.615, 21.59], [9.162, 3.853, 23.349], [8.882, -0.182, 18.834], [7.418, 6.613, 21.582], [2.26, 1.673, 17.83], [7.308, 0.428, 14.505], [5.656, 5.226, 19.392], [2.168, 1.042, 23.396], [3.917, -0.104, 22.971], [8.396, 7.866, 14.235], [9.16, 6.298, 23.408], [7.392, 5.308, 17.613], [6.574, 8.91, 14.795], [9.33, 2.697, 19.732], [3.92, 9.14, 21.39], [7.414, 5.147, 22.977], [9.162, 2.483, 21.875], [5.61, 2.743, 19.731], [4.229, 8.172, 17.515], [2.066, 5.402, 19.421], [9.749, 0.893, 16.166], [7.413, -0.102, 22.976], [9.164, 7.733, 21.873], [0.794, 0.521, 18.584], [2.162, 3.85, 23.349], [9.168, 9.106, 23.341], [5.61, 7.895, 19.762], [9.322, 1.53, 17.966], [2.163, 7.731, 21.873], [0.359, 7.985, 17.773], [2.158, 6.822, 15.83], [1.78, 4.194, 15.525], [5.662, 1.046, 23.403], [5.663, 2.485, 21.875], [5.667, 7.731, 21.874], [2.158, 6.292, 23.402], [7.415, 9.143, 21.392], [0.409, 5.146, 22.978], [7.36, 9.087, 19.303], [2.171, 2.757, 19.685], [2.165, 2.484, 21.873], [3.911, 5.145, 22.98], [3.812, 5.526, 17.653], [9.162, 1.046, 23.402], [7.415, 3.891, 21.394], [10.735, 9.218, 19.255], [6.074, 0.511, 16.235], [8.916, 7.06, 15.846], [5.203, 6.747, 13.811], [4.982, 9.373, 15.89], [7.206, 7.947, 17.713], [7.503, 2.437, 17.888], [3.805, 4.612, 15.681], [7.053, 6.768, 13.232], [1.634, 9.683, 13.911], [3.646, 0.287, 18.029], [0.651, 4.822, 12.925], [5.424, 6.142, 15.709], [3.916, 2.927, 17.69], [1.73, 3.381, 12.056], [0.471, 3.004, 17.579], [2.245, 7.344, 12.447], [5.583, 1.559, 17.951], [10.882, 5.433, 17.428], [0.306, 0.6, 14.493], [9.01, 6.688, 17.729], [8.63, 4.428, 13.183], [1.737, 6.274, 13.944]]}, "run_times": ["melt and quench of 2 cells with the learned potential PET-MAD, 64 runs (165 atoms): 1,986 to 4,777 s each on 4 vCPUs (AMD EPYC, Intel Xeon).", "r²SCAN relaxation, 128 runs (165 atoms): 116 to 967 s each on 16 vCPUs (AMD EPYC, Intel Xeon).", "HSE06 single point, 4 runs (165 atoms): 430 to 681 s each on 16 vCPUs (AMD EPYC)."]}